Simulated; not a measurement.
{"formula": "Ni4Nb2O9", "space_group": "Pbcn", "property": "core-level binding energy in X-ray photoemission", "of": {"line": "Nb 3d5/2"}, "method": {"name": "r²SCAN+U (U = 2.4 eV on Ni) without the valence electrons' spin–orbit coupling, with a core electron taken out of one atom in a supercell of 120 atoms, and the valence electrons relaxed (ΔSCF)", "program": "dft", "known_error": "We have set no line with a U against a measurement. Without one, r²SCAN's own energies in crystals with a gap were usually too high, by up to 1.3 eV for a 1s line and 3.8 for others."}, "notes": ["The spins were started in the crystal's ferrimagnetic order.", "Counted from the valence band's top, an energy tells as much of that top as of the atom's charge, and a spectrum that is counted from the Fermi level would lie higher.", "The energies are the calculation's own, with no measured line to set their scale. In the supercell, the DFT code's search for a lower state of the electrons was off. Satellites, vibrations and surfaces are left out.", "The remaining notes are on the crystal's structure and ground state.", "In our tests on oxides of divalent Mn or Ni, the gap in r²SCAN with a U was mostly too narrow, by up to 1.8 eV.", "r²SCAN+U can choose the wrong magnetic order, or give one to a crystal that really has none."], "structure": {"cell": {"a": 8.734, "b": 5.078, "c": 14.343}, "sites": [["Ni", "8d", 0.1638, -0.004, 0.187], ["Ni", "8d", 0.1649, 0.0067, 0.502], ["Nb", "8d", 0.0303, 0.5041, 0.8551], ["O", "4c", 0, 0.785, 0.25], ["O", "8d", 0.0048, 0.1652, 0.0856], ["O", "8d", 0.1491, 0.348, 0.2512], ["O", "8d", 0.1654, 0.3338, 0.5967], ["O", "8d", 0.1698, 0.3288, 0.9274]], "relaxed_in": "r²SCAN+U (U = 2.4 eV on Ni)", "starting_structure": "a measured one from the Crystallography Open Database"}, "values": {"binding_energy_from_the_valence_band_top_eV": 205.25, "counted_from": "the valence band's top"}, "ground_state": {"method": "r²SCAN+U", "program": "dft", "energy_above_hull_meV_per_atom": 12, "magnetic_order": "ferrimagnetic"}, "notes_on_the_results": {"notes": ["The same calculation in plain r²SCAN gives 205.46 eV.", "The hole leaves the supercell charged. The DFT code adds 0.33 eV for its periodic images, with the electrons' permittivity of 5.3 to 5.7 that it gives in PBEsol+U.", "The remaining notes are on the crystal's structure and ground state.", "Its opposed Ni moments are equal, as in an antiferromagnet, and it counts as ferrimagnetic only because no symmetry relates their sites."]}, "run_times": {"this_property": ["r²SCAN+U single point (60 atoms, 8 k-points, spin-polarised): 57 s on 4 vCPUs (AMD EPYC).", "PBEsol+U DFPT permittivity and Born charges with their ground state (60 atoms, 30 k-points, 48-point k-mesh for the field's response in a reduced basis, spin-polarised): 19 min on 32 vCPUs (AMD EPYC).", "pydefect, image-charge correction: 2 s on 4 vCPUs (Intel Xeon).", "r²SCAN+U ΔSCF core-level binding energy from a ground state and a core-hole run (120 atoms, 4 k-points, spin-polarised): 6.9 min on 16 vCPUs (AMD EPYC).", "r²SCAN single point (60 atoms, 8 k-points, spin-polarised): 54 s on 4 vCPUs (AMD EPYC).", "r²SCAN ΔSCF core-level binding energy from a ground state and a core-hole run (120 atoms, 4 k-points, spin-polarised): 5.2 min on 16 vCPUs (AMD EPYC).", "Together these used 13 vCPU-hours."]}}